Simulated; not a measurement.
{"formula": "SnP2S6", "space_group": "R3", "property": "relaxed structure and ground state", "method": {"name": "BEEF-vdW", "program": "VASP 6.6.1", "in_general": "The crystal is relaxed with density functional theory in VASP, a plane-wave PAW code, using BEEF-vdW, a nonlocal van der Waals functional that was trained on molecules, solids and surfaces, with spin. DFT starts from a learned potential's guess (PET-MAD or PET-OMat) where that lies near the starting structure, and from the starting structure too where the guess goes far. A few collinear magnetic orders are tried wherever a moment survives, and the relaxation keeps the starting symmetry unless such an order lowers it. All this is at 0 K, for perfectly ordered crystals, without zero-point energy, spin–orbit coupling or a Hubbard U. VASP gives the energies, forces and stresses, and our own optimiser moves the atoms and the cell, with the stress corrected for the finite cutoff."}, "values": {"volume_Å3_per_atom": 25.38, "density_g_per_cm3": 2.71, "formation_energy_eV_per_atom": -0.287, "band_gap_eV": 1.16, "least_direct_gap_eV": 1.38, "magnetic_order": "none"}, "structure": {"cell": {"a": 6.154, "c": 20.887}, "sites": [["Sn", "3a", 0, 0, 0], ["P", "3a", 0, 0, 0.2794], ["P", "3a", 0, 0, 0.3867], ["S", "9b", 0.0224, 0.3416, 0.0804], ["S", "9b", 0.0234, 0.6831, 0.9192]], "relaxed_in": "BEEF-vdW", "starting_structure": "a calculated one from the Materials Project", "before_relaxation": {"space_group": "R3", "cell": {"a": 6.059, "c": 20.255}, "sites": [["Sn", "3a", 0, 0, 0], ["P", "3a", 0, 0, 0.2782], ["P", "3a", 0, 0, 0.3877], ["S", "9b", 0.0183, 0.3397, 0.0816], ["S", "9b", 0.0191, 0.6808, 0.9179]]}}, "notes_on_the_results": {"notes": ["Relaxed SnP₂S₆: space group R3, 9 atoms in the primitive cell, 25.38 Å³ per atom, 2.71 g/cm³", "Neighbours: Sn has 6 S at 2.64 Å [SnS₆ octahedron, angles 83 to 100°]. P1 has 3 S at 2.04 Å and 1 P at 2.24 Å. P2 has 3 S at 2.04 Å and 1 P at 2.24 Å. S1 has 1 P at 2.04 Å and 1 Sn at 2.64 Å (P–S–Sn 105°). S2 has 1 P at 2.04 Å and 1 Sn at 2.64 Å (P–S–Sn 105°).", "The strongest bonds, judged by their lengths, form layers, and the shortest contact between those is S–S at 4.10 Å.", "Formation energy: −0.287 eV per atom, from grey Sn (space group Fd-3m), black P (space group Cmce; measured enthalpies usually start from red P or else from white P, which lies higher) and orthorhombic S₈ (space group Fddd).", "Magnetism: no moments survive from a start with parallel spins.", "Band gap (BEEF-vdW): 1.16 eV, indirect, from a point near k = (0.32, 0.34, 0.58) to Γ. The least direct gap is 1.38 eV, at a point near k = (0.35, 0.31, 0.12). Here k is in the reciprocal axes of the conventional cell."]}, "run_times": {"this_calculation": ["VASP, BEEF-vdW single point (9 atoms, 25 k-points, spin-polarised, light settings): 26 s on 16 vCPUs (AMD EPYC).", "The learned potential PET-OMat, finite-difference Hessian to precondition DFT's relaxation, 2 runs (9 atoms): 7 to 12 s each on 4 vCPUs (Intel Xeon).", "VASP, BEEF-vdW relaxation, 2 runs (9 atoms): 1.9 min (25 k-points, 4 steps) and 2.6 min (100 k-points, 3 steps) on 16 vCPUs (AMD EPYC).", "VASP, BEEF-vdW single point with band energies (9 atoms, 50 k-points, bands at 135 k-points): 92 s on 16 vCPUs (AMD EPYC).", "Together these used 1.8 vCPU-hours."]}}